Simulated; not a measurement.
{"formula": "Ni6AuZn2", "space_group": "C2/m", "property": "plasma frequency and Fermi velocity", "method": {"name": "r²SCAN", "program": "The DFT code and BoltzTraP2 26.3.1", "known_error": "In our tests on 28 metals, its plasma frequencies missed the measured ones by 13% in the median and were mostly too high, most of all in the magnets Fe and FeSn, at 1.7 and 2.6 times the measured."}, "notes": ["BoltzTraP2 interpolated the bands from 1412 irreducible k-points. The sums over the Fermi surface are at 300 K, without spin–orbit coupling. The plasma frequency is Drude's, unscreened. All electrons are taken to have one mean free path λ, which isn't calculated. Correlations that make electrons heavier are left out.", "These are the figures of the magnetic order that is given, and can change much with that order.", "The remaining notes are on the crystal's structure and ground state.", "r²SCAN can give a metal moments that are too large, or that the real one lacks, and can choose the wrong order."], "caution": "The crystal's structure or ground state is in some doubt; see the notes after the results.", "values": {"plasma_frequency_eV": 4.6, "rms_fermi_velocity_1e5_m_per_s": 3.12, "resistivity_times_mean_free_path_1e-16_ohm_m2": 10.4, "lowest_plasma_frequency_eV": 4.13, "highest_plasma_frequency_eV": 5.17, "resistivity_times_mean_free_path_along_best_axis_1e-16_ohm_m2": 8.42, "resistivity_times_mean_free_path_along_worst_axis_1e-16_ohm_m2": 11.9, "spin_polarisation_of_current_percent": 66}, "structure": {"cell": {"a": 7.988, "b": 3.627, "c": 7.69, "beta": 107.66}, "sites": [["Ni", "4i", 0.0057, 0, 0.3466], ["Ni", "4i", 0.3389, 0, 0.1283], ["Ni", "4i", 0.3396, 0, 0.4493], ["Au", "2a", 0, 0, 0], ["Zn", "4i", 0.3219, 0, 0.765]], "relaxed_in": "r²SCAN", "starting_structure": "a calculated one from the Alexandria database"}, "ground_state": {"method": "r²SCAN", "program": "dft", "energy_above_hull_meV_per_atom": 57, "magnetic_order": "ferromagnetic", "kind_of_order_is_decided_in_this_method": false}, "notes_on_the_results": {"notes": ["The plasma frequency is 5.17 eV at 13° from [10−1], 4.43 at 11° from [101] and 4.13 along b, with a root mean square of 4.60.", "The resistivity times λ is 8.42 × 10⁻¹⁶ Ω m² at 6° from c, 11.7 along b and 11.9 at 6° from the normal to the bc plane, with a harmonic mean of 10.4.", "The mean plasma frequency is 4.19 eV for the majority spin and 1.88 eV for the minority spin, which add in squares. In these sums the two spins have 0.21 and 0.76 states per eV and atom, with root-mean-square velocities of 6.08 and 1.45 × 10⁵ m/s. With one relaxation time, the current's spin polarisation is 66%, in favour of the majority spin.", "The remaining notes are on the crystal's structure and ground state.", "The magnetic order is undecided, since the lowest states are too close to rank with confidence."]}, "run_times": {"this_property": ["r²SCAN single point with band energies, 7 runs (9 atoms, 1,080 k-points, spin-polarised): from 23 s (bands at 470 k-points) to 75 s (bands at 518 k-points) on 16 vCPUs, summing to 6.6 min.", "BoltzTraP2, band interpolation and Boltzmann transport, 3 runs (9 atoms): from 20 s (14 bands, 184 irreducible k-points) to 27 s (15 bands, 1,412 irreducible k-points) on 4 vCPUs (Intel Xeon), summing to 72 s.", "Together these used 1.8 vCPU-hours."]}}